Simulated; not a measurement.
{"formula": "C19H11Cl2N3O2S", "space_group": "P-1", "property": "orbital make-up of the electronic states", "method": {"name": "r²SCAN+rVV10, with Löwdin's projections of the states", "program": "our DFT code", "known_error": "In our tests on 61 crystals, our DFT code and VASP agreed within 0.05 eV on a centre and 1 point on a share nine times in ten, but another choice of orbitals often changes a share by 10 to 60% of itself, and typically moves a centre by 0.1 eV, or by 0.3 for an early metal's d and 0.7 for a metal's p."}, "notes": ["Our DFT code projects the states on free atoms' orbitals, made orthogonal by Löwdin's method, and our own script averages over energy, so counts and shares are approximate.", "A shell's centre is the mean energy of the middle 80% of its filled states, over all its element's atoms, and its marks are the means around their 10% and 90% points. Its count includes its share of the bonds, so a formally empty shell has one too.", "Energies are from the valence-band top, and states are counted down to −12 eV. A shell may have gaps between its marks, so its centre is a mean and needn't be a level. Weight in a distant band can pull a mark far out, and the centre too.", "The shares of the highest filled and the lowest empty state are means over any states that are degenerate with them. Those within 0.3 eV can differ, since a flatter band nearby can outweigh that state.", "The rest of the states lies in shells that aren't named, such as most elements' outer s, or in no orbital, as between the atoms.", "The remaining notes are on the crystal's structure and ground state.", "In a crystal of molecules, the gap in r²SCAN+rVV10 was typically 35 to 45% narrower than by G₀W₀ in our tests."], "caution": "Some of these results are doubtful; see the notes after them.", "structure": {"cell": {"a": 8.43, "b": 10.576, "c": 10.457, "alpha": 102.18, "beta": 89.04, "gamma": 112.96}, "sites": [["C", "2i", 0.0174, 0.473, 0.2924], ["C", "2i", 0.0155, 0.6549, 0.6676], ["C", "2i", 0.0286, 0.1797, 0.4488], ["C", "2i", 0.0839, 0.317, 0.4137], ["C", "2i", 0.0969, 0.5038, 0.7911], ["C", "2i", 0.1371, 0.917, 0.2331], ["C", "2i", 0.1522, 0.6051, 0.3313], ["C", "2i", 0.2121, 0.8395, 0.2832], ["C", "2i", 0.2346, 0.0582, 0.2371], ["C", "2i", 0.2568, 0.6073, 0.865], ["C", "2i", 0.2607, 0.7347, 0.9401], ["C", "2i", 0.3009, 0.296, 0.5637], ["C", "2i", 0.3822, 0.9018, 0.3369], ["C", "2i", 0.4042, 0.1225, 0.292], ["C", "2i", 0.405, 0.5787, 0.8642], ["C", "2i", 0.4095, 0.8309, 0.0145], ["C", "2i", 0.4428, 0.1975, 0.9863], ["C", "2i", 0.4449, 0.3235, 0.0632], ["C", "2i", 0.477, 0.0437, 0.3416], ["H", "2i", 0.0058, 0.8655, 0.19], ["H", "2i", 0.1375, 0.7422, 0.7049], ["H", "2i", 0.1398, 0.0859, 0.5597], ["H", "2i", 0.1456, 0.7573, 0.9443], ["H", "2i", 0.1772, 0.1182, 0.1964], ["H", "2i", 0.2697, 0.64, 0.3922], ["H", "2i", 0.4053, 0.4809, 0.8063], ["H", "2i", 0.4122, 0.9286, 0.0743], ["H", "2i", 0.3898, 0.9097, 0.6186], ["H", "2i", 0.4439, 0.8407, 0.3701], ["H", "2i", 0.4796, 0.2329, 0.2944], ["O", "2i", 0.1085, 0.9215, 0.5898], ["O", "2i", 0.4242, 0.3102, 0.6315], ["N", "2i", 0.0389, 0.3703, 0.7992], ["N", "2i", 0.1136, 0.6945, 0.2756], ["N", "2i", 0.1516, 0.1775, 0.5317], ["S", "2i", 0.2885, 0.4295, 0.4886], ["Cl", "2i", 0.2602, 0.0754, 0.8922], ["Cl", "2i", 0.2611, 0.3586, 0.0726]], "relaxed_in": "r²SCAN+rVV10", "starting_structure": "a measured one from the Crystallography Open Database"}, "values": {"filled_shells": {"C 2p": {"electrons_per_atom": 2.7, "centre_eV": -5.22, "lower_mark_eV": -9.8, "upper_mark_eV": -1.2}, "H 1s": {"electrons_per_atom": 0.7, "centre_eV": -6.3, "lower_mark_eV": -10.1, "upper_mark_eV": -3.5}, "O 2p": {"electrons_per_atom": 4.6, "centre_eV": -4.1, "lower_mark_eV": -7.3, "upper_mark_eV": -1.5}, "N 2p": {"electrons_per_atom": 3.2, "centre_eV": -5.5, "lower_mark_eV": -10.7, "upper_mark_eV": -1.6}, "S 3p": {"electrons_per_atom": 3.9, "centre_eV": -3.64, "lower_mark_eV": -7.9, "upper_mark_eV": -0.8}, "Cl 3p": {"electrons_per_atom": 5.0, "centre_eV": -3.43, "lower_mark_eV": -6.8, "upper_mark_eV": -1.4}}, "shares_within_0.3_eV_of_the_valence_band_top_percent": {"C 2p": 65, "S 3p": 13, "N 2p": 11, "O 2p": 7, "Cl 3p": 2, "the rest": 1}, "shares_within_0.3_eV_of_the_conduction_band_bottom_percent": {"C 2p": 75, "O 2p": 16, "N 2p": 5, "the rest": 4}, "shares_of_the_highest_filled_state_percent": {"C 2p": 67, "N 2p": 12, "S 3p": 11, "O 2p": 5, "Cl 3p": 4, "the rest": 1}, "shares_of_the_lowest_empty_state_percent": {"C 2p": 74, "O 2p": 17, "N 2p": 4, "the rest": 4}}, "ground_state": {"method": "r²SCAN+rVV10", "program": "our DFT code", "energy_above_hull_meV_per_atom": 304, "magnetic_order": "none"}, "notes_on_the_results": {"notes": ["What a shell has below the lowest energy that is counted, as in the 2s bands of N, O and F, is left out, so its count can be short. That limit may run through a band here, so the marks and centres of H 1s and N 2p may depend on it.", "The remaining notes are on the crystal's structure and ground state.", "Its volume ends 6% smaller than in the measured structure from which it began. The calculation leaves out thermal and zero-point expansion."]}, "run_times": {"this_property": ["Our DFT code, r²SCAN+rVV10 single point with density of states (76 atoms, 36 k-points, 252-point k-mesh for the density of states): 4.8 min on 16 vCPUs (Intel Xeon)."]}}